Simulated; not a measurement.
{"formula": "YMo6S8", "space_group": "R-3", "property": "plasma frequency and Fermi velocity", "method": {"name": "r²SCAN", "program": "The DFT code and BoltzTraP2 26.3.1", "known_error": "In our tests on 28 metals, its plasma frequencies missed the measured ones by 13% in the median and were mostly too high, most of all in the magnets Fe and FeSn, at 1.7 and 2.6 times the measured."}, "notes": ["BoltzTraP2 interpolated the bands from 342 irreducible k-points. The sums over the Fermi surface are at 300 K, without spin–orbit coupling. The plasma frequency is Drude's, unscreened. All electrons are taken to have one mean free path λ, which isn't calculated. Correlations that make electrons heavier are left out."], "structure": {"cell": {"a": 9.142, "c": 11.314}, "sites": [["Y", "3a", 0, 0, 0], ["Mo", "18f", 0.0177, 0.1753, 0.4023], ["S", "6c", 0, 0, 0.2382], ["S", "18f", 0.0013, 0.622, 0.7488]], "relaxed_in": "r²SCAN", "starting_structure": "a calculated one from the Materials Project"}, "values": {"plasma_frequency_eV": 1.48, "rms_fermi_velocity_1e5_m_per_s": 2.06, "resistivity_times_mean_free_path_1e-16_ohm_m2": 47.1, "lowest_plasma_frequency_eV": 1.04, "highest_plasma_frequency_eV": 2.11, "resistivity_times_mean_free_path_along_best_axis_1e-16_ohm_m2": 23.2, "resistivity_times_mean_free_path_along_worst_axis_1e-16_ohm_m2": 97.7}, "ground_state": {"method": "r²SCAN", "program": "dft", "energy_above_hull_meV_per_atom": 0, "magnetic_order": "none"}, "notes_on_the_results": {"notes": ["The plasma frequency is 1.04 eV in the ab plane and 2.11 along c, with a root mean square of 1.48.", "The resistivity times λ is 97.7 × 10⁻¹⁶ Ω m² in the ab plane and 23.2 along c, with a harmonic mean of 47.1.", "The remaining notes are on the crystal's structure and ground state.", "The ground state's Fermi level lies about 0.2 eV below a gap of about 1.1 eV, with 1 hole between them for every 15 atoms."]}, "run_times": {"this_property": ["r²SCAN single point with band energies, 5 runs (15 atoms, 196 k-points): from 9 s (bands at 46 k-points) to 37 s (bands at 342 k-points) on 16 vCPUs (AMD EPYC), summing to 1.9 min.", "BoltzTraP2, band interpolation and Boltzmann transport, 3 runs (15 atoms, 4 bands): from 2 s (46 irreducible k-points) to 3 s (342 irreducible k-points) on 4 vCPUs (AMD EPYC), summing to 8 s.", "Together these used 32 vCPU-minutes."]}}